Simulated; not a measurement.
{"formula": "MnAlO3", "space_group": "P-1", "property": "band gap and magnetic moments under pressure", "method": {"name": "r²SCAN+U (U = 1.7 eV on Mn), from cells of slightly less and more volume with the shape and atoms relaxed, at 0 K", "program": "dft", "known_error": "In our tests of r²SCAN on nine mostly stiff crystals without moments, the gap's dE/d ln V was on average 1.0 eV from the measured one and its dE/dP 7 meV per GPa, though a soft crystal's error per GPa can be many times that, and those tests say nothing of a magnet's slopes."}, "notes": ["The remaining notes are on the crystal's structure and ground state.", "In our tests on oxides, the gap in r²SCAN with a U missed measured ones by 0.5 eV on average, and was about as often too wide as too narrow.", "r²SCAN+U can choose the wrong magnetic order, or give one to a crystal that really has none."], "caution": "Some of these results are doubtful; see the notes after them.", "structure": {"cell": {"a": 4.793, "b": 4.921, "c": 5.175, "alpha": 63.66, "beta": 88.92, "gamma": 62.39}, "sites": [["Mn", "2i", 0.1436, 0.216, 0.4415], ["Al", "2i", 0.351, 0.8001, 0.0444], ["O", "2i", 0.0528, 0.9972, 0.2458], ["O", "2i", 0.2856, 0.2655, 0.7592], ["O", "2i", 0.4141, 0.3517, 0.2182]], "relaxed_in": "r²SCAN+U (U = 1.7 eV on Mn)", "starting_structure": "a calculated one from the Materials Project"}, "values": {"gap_slope_with_pressure_meV_per_GPa": -4.1, "gap_slope_with_log_volume_eV": 0.84, "least_direct_gap_slope_with_log_volume_eV": 1.21, "log_moment_slope_with_log_volume": 0.27, "hydrostatic_bulk_modulus_GPa": 206}, "ground_state": {"method": "r²SCAN+U", "program": "dft", "energy_above_hull_meV_per_atom": 45, "band_gap_eV": 1.81, "magnetic_order": "antiferromagnetic"}, "notes_on_the_results": {"notes": ["With 2% less and more volume (steps of 0.02 in ln V), and the shape and atoms relaxed, in the same magnetic order, the pressure changes by +4.33 and −3.92 GPa, which is a bulk modulus of 206 GPa. Each 1% of volume changes a by 0.28%, b by 0.30% and c by 0.26%, and the angles too.", "The r²SCAN+U gap changes by −18 meV when squeezed and by +16 meV when stretched, so dE/d ln V is 0.84 eV and dE/dP is −4.1 meV per GPa.", "The least direct gap changes by −25 meV when squeezed and by +23 meV when stretched, so its dE/d ln V is 1.21 eV and its dE/dP is −5.9 meV per GPa.", "The integral of the spin density's size, which is 0.82 μB per atom, changes by −0.53% when squeezed and by +0.54% when stretched, so d ln m/d ln V is 0.27.", "A slope of under 1 eV in the volume is within the method's error, so even its sign is unsure."]}, "run_times": {"this_property": ["r²SCAN+U relaxation in a fixed cell, 9 runs (10 atoms, 432 k-points, spin-polarised): from 21 s (1 step) to 55 s (5 steps) on 16 vCPUs (AMD EPYC), summing to 6.3 min.", "r²SCAN+U single point with band energies, 3 runs (10 atoms, 432 k-points, bands at 156 k-points, spin-polarised): 20 to 33 s each on 16 vCPUs (AMD EPYC), summing to 75 s.", "Together these used 2.0 vCPU-hours."]}}